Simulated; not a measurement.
{"material": "amorphous Ga₀.₈Zr₀.₂O₁.₆ on 4H-SiC", "family": "amorphous insulators on GaN and silicon carbide", "design": {"channel": "4H-SiC", "host": "Ga", "guest": "Zr", "share": 0.2, "nitrogen": 0}, "what": "one periodic stack of amorphous Ga₀.₈Zr₀.₂O₁.₆ and 4H-SiC(0001), with two interfaces", "formula": "Ga32Zr8C120H24O76Si120", "method": "Quenched from the melt with the learned potential PET-MAD, and partly relaxed in r²SCAN with the channel's inner planes held. The barriers use this stack's line-up, HSE06 edges for the channel, and dielectric-dependent PBE0 edges for the vibrating glass. The channel is two mirrored halves, whose backs are capped with hydrogen and face each other across a gap.", "check_against_measurements": {"summary": "Barriers for holes were compared with 18 photoemission values from three groups, mostly of simple oxides on GaN. A change of insulator within one group's values was 0.63 eV off, against 1.03 eV for predicting no change, but among the metal oxides alone it was hardly better than predicting no change. Barriers for electrons failed the same check (1.6 eV off, no better than no change), and oxynitrides, the interface's own dipole and the other properties are unchecked.", "properties": {"barrier for holes": {"bar": "missed, with an error in a change of 0.63 eV, where 0.5 was allowed and predicting no change gives 1.03", "least_change_taken_as_resolved": "0.65 eV"}}, "failed": {"barrier for electrons": "an error in a change of 1.63 eV, against a bar of 0.50 and 1.60 for predicting no change"}}, "known_limit": "Against 12 measured cases on GaN and SiC, ten of this method's conduction edges were within about 0.8 eV, as often high as low. MgO's was about 3 eV too low, and that of an oxide of Al and Ti 1.5 eV too high. So a change in the barrier for electrons between insulators was no better than predicting none.", "caveats": ["By our own rule, a cell is partly crystallised if its cations' strongest Bragg peak is over half a perfect crystal's. Glassy ones have 0.15 to 0.4 of it, and some lie between.", "The hybrid's gaps of these glasses can miss those of real films by about 2 eV either way. Silica's is 9.9 eV against a measured 8.9 (Afanas'ev and Stesmans, 2000), and MgO's barriers on GaN are 2.3 eV for holes and 0.1 for electrons, against a measured 1.2 and 2.8 (Supardan and colleagues, 2019)."], "quench_ps": 13.8, "partly_crystallised": false, "strongest_bragg_peak_of_the_cations": 0.376, "barriers_ev": {"electrons": 0.068, "holes": 1.922}, "r2scan_gap_at_one_k_point_ev": 2.68, "largest_force_left_ev_angstrom": 0.032, "structure_from_learned_potential": {"lattice_angstrom": [[9.228, 5.328, 0.0], [-9.228, 5.328, 0.0], [0.0, 0.0, 44.988]], "sites_fractional": [["Si", 0.0018, 0.5043, 0.6104], ["Si", 0.1674, 0.8412, 0.61], ["Si", 0.9988, 0.0028, 0.6079], ["Si", 0.1696, 0.3386, 0.6088], ["Si", 0.3356, 0.6702, 0.6099], ["Si", 0.3295, 0.1683, 0.609], ["Si", 0.5005, 0.5024, 0.6091], ["Si", 0.6673, 0.8409, 0.6102], ["Si", 0.4965, 0.0024, 0.6095], ["Si", 0.6677, 0.3343, 0.6086], ["Si", 0.8372, 0.6721, 0.6107], ["Si", 0.8353, 0.1714, 0.608], ["C", 0.1687, 0.6724, 0.5966], ["C", 0.3333, 0.0045, 0.595], ["C", 0.166, 0.1699, 0.5948], ["C", 0.3359, 0.5046, 0.595], ["C", 0.4999, 0.8374, 0.5956], ["C", 0.5, 0.3351, 0.5958], ["C", 0.6679, 0.671, 0.5968], ["C", 0.8334, 0.0034, 0.5947], ["C", 0.6658, 0.1679, 0.5952], ["C", 0.8335, 0.5027, 0.5959], ["C", 0.0005, 0.8366, 0.5949], ["C", 0.0023, 0.3383, 0.5952], ["Si", 0.167, 0.6678, 0.554], ["Si", 0.3331, 0.0005, 0.5532], ["Si", 0.1665, 0.167, 0.553], ["Si", 0.3338, 0.501, 0.5532], ["Si", 0.4998, 0.834, 0.5535], ["Si", 0.5, 0.3335, 0.5533], ["Si", 0.667, 0.6676, 0.554], ["Si", 0.8331, 0.0002, 0.553], ["Si", 0.6662, 0.1666, 0.5531], ["Si", 0.8335, 0.5006, 0.5537], ["Si", 0.0, 0.8335, 0.5532], ["Si", 0.0006, 0.3344, 0.5533], ["C", 0.1667, 0.5, 0.5393], ["C", 0.3333, 0.8333, 0.5393], ["C", 0.1667, 1.0, 0.5393], ["C", 0.3333, 0.3333, 0.5393], ["C", 0.5, 0.6667, 0.5393], ["C", 0.5, 0.1667, 0.5393], ["C", 0.6667, 0.5, 0.5393], ["C", 0.8333, 0.8333, 0.5393], ["C", 0.6667, 1.0, 0.5393], ["C", 0.8333, 0.3333, 0.5393], ["C", 0.0, 0.6667, 0.5393], ["C", 0.0, 0.1667, 0.5393], ["Si", 0.1667, 0.5, 0.4972], ["Si", 0.3333, 0.8333, 0.4972], ["Si", 0.1667, 1.0, 0.4972], ["Si", 0.3333, 0.3333, 0.4972], ["Si", 0.5, 0.6667, 0.4972], ["Si", 0.5, 0.1667, 0.4972], ["Si", 0.6667, 0.5, 0.4972], ["Si", 0.8333, 0.8333, 0.4972], ["Si", 0.6667, 1.0, 0.4972], ["Si", 0.8333, 0.3333, 0.4972], ["Si", 0.0, 0.6667, 0.4972], ["Si", 0.0, 0.1667, 0.4972], ["C", 0.1667, 0.6667, 0.4832], ["C", 0.3333, 0.0, 0.4832], ["C", 0.1667, 0.1667, 0.4832], ["C", 0.3333, 0.5, 0.4832], ["C", 0.5, 0.8333, 0.4832], ["C", 0.5, 0.3333, 0.4832], ["C", 0.6667, 0.6667, 0.4832], ["C", 0.8333, 0.0, 0.4832], ["C", 0.6667, 0.1667, 0.4832], ["C", 0.8333, 0.5, 0.4832], ["C", 0.0, 0.8333, 0.4832], ["C", 0.0, 0.3333, 0.4832], ["Si", 0.1667, 0.6667, 0.4412], ["Si", 0.3333, 0.0, 0.4412], ["Si", 0.1667, 0.1667, 0.4412], ["Si", 0.3333, 0.5, 0.4412], ["Si", 0.5, 0.8333, 0.4412], ["Si", 0.5, 0.3333, 0.4412], ["Si", 0.6667, 0.6667, 0.4412], ["Si", 0.8333, 0.0, 0.4412], ["Si", 0.6667, 0.1667, 0.4412], ["Si", 0.8333, 0.5, 0.4412], ["Si", 0.0, 0.8333, 0.4412], ["Si", 0.0, 0.3333, 0.4412], ["C", 1.0, 0.5, 0.4274], ["C", 0.1667, 0.8333, 0.4274], ["C", 0.0, 0.0, 0.4274], ["C", 0.1667, 0.3333, 0.4274], ["C", 0.3333, 0.6667, 0.4274], ["C", 0.3333, 0.1667, 0.4274], ["C", 0.5, 0.5, 0.4274], ["C", 0.6667, 0.8333, 0.4274], ["C", 0.5, 1.0, 0.4274], ["C", 0.6667, 0.3333, 0.4274], ["C", 0.8333, 0.6667, 0.4274], ["C", 0.8333, 0.1667, 0.4274], ["Si", 1.0, 0.5, 0.3853], ["Si", 0.1667, 0.8333, 0.3853], ["Si", 0.0, 0.0, 0.3853], ["Si", 0.1667, 0.3333, 0.3853], ["Si", 0.3333, 0.6667, 0.3853], ["Si", 0.3333, 0.1667, 0.3853], ["Si", 0.5, 0.5, 0.3853], ["Si", 0.6667, 0.8333, 0.3853], ["Si", 0.5, 1.0, 0.3853], ["Si", 0.6667, 0.3333, 0.3853], ["Si", 0.8333, 0.6667, 0.3853], ["Si", 0.8333, 0.1667, 0.3853], ["C", 0.1667, 0.6667, 0.3713], ["C", 0.3333, 0.0, 0.3713], ["C", 0.1667, 0.1667, 0.3713], ["C", 0.3333, 0.5, 0.3713], ["C", 0.5, 0.8333, 0.3713], ["C", 0.5, 0.3333, 0.3713], ["C", 0.6667, 0.6667, 0.3713], ["C", 0.8333, 0.0, 0.3713], ["C", 0.6667, 0.1667, 0.3713], ["C", 0.8333, 0.5, 0.3713], ["C", 0.0, 0.8333, 0.3713], ["C", 0.0, 0.3333, 0.3713], ["H", 0.1667, 0.6667, 0.3475], ["H", 0.3333, 0.0, 0.3475], ["H", 0.1667, 0.1667, 0.3475], ["H", 0.3333, 0.5, 0.3475], ["H", 0.5, 0.8333, 0.3475], ["H", 0.5, 0.3333, 0.3475], ["H", 0.6667, 0.6667, 0.3475], ["H", 0.8333, 0.0, 0.3475], ["H", 0.6667, 0.1667, 0.3475], ["H", 0.8333, 0.5, 0.3475], ["H", 0.0, 0.8333, 0.3475], ["H", 0.0, 0.3333, 0.3475], ["Si", 0.9964, 0.4984, 0.9989], ["Si", 0.1633, 0.831, 0.9997], ["Si", 0.9991, 0.0012, 0.9989], ["Si", 0.1726, 0.3341, 0.9978], ["Si", 0.3343, 0.669, 0.0005], ["Si", 0.3314, 0.1642, 0.0007], ["Si", 0.4995, 0.504, 0.0012], ["Si", 0.6667, 0.8363, 0.0001], ["Si", 0.4986, 0.9992, 0.0008], ["Si", 0.6625, 0.3316, 0.002], ["Si", 0.8285, 0.6641, 0.0004], ["Si", 0.8343, 0.1706, 0.998], ["C", 0.1642, 0.6651, 0.0132], ["C", 0.3303, 0.9977, 0.0141], ["C", 0.1666, 0.1666, 0.0136], ["C", 0.3329, 0.5018, 0.0139], ["C", 0.4995, 0.8346, 0.0147], ["C", 0.4971, 0.3341, 0.0142], ["C", 0.6662, 0.6686, 0.0146], ["C", 0.8338, 0.0037, 0.0129], ["C", 0.666, 0.1664, 0.014], ["C", 0.8311, 0.4984, 0.0143], ["C", 0.9974, 0.8322, 0.0131], ["C", 0.0034, 0.3349, 0.0121], ["Si", 0.166, 0.666, 0.0557], ["Si", 0.3324, 0.9993, 0.0561], ["Si", 0.1664, 0.1668, 0.0556], ["Si", 0.3329, 0.5002, 0.0559], ["Si", 0.5001, 0.8336, 0.0562], ["Si", 0.4994, 0.3336, 0.0563], ["Si", 0.6667, 0.6671, 0.0562], ["Si", 0.8336, 0.0012, 0.0553], ["Si", 0.6669, 0.1664, 0.056], ["Si", 0.8332, 0.4997, 0.0561], ["Si", 0.9997, 0.8333, 0.0556], ["Si", 0.001, 0.3336, 0.055], ["C", 0.1667, 0.5, 0.0698], ["C", 0.3333, 0.8333, 0.0698], ["C", 0.1667, 1.0, 0.0698], ["C", 0.3333, 0.3333, 0.0698], ["C", 0.5, 0.6667, 0.0698], ["C", 0.5, 0.1667, 0.0698], ["C", 0.6667, 0.5, 0.0698], ["C", 0.8333, 0.8333, 0.0698], ["C", 0.6667, 1.0, 0.0698], ["C", 0.8333, 0.3333, 0.0698], ["C", 0.0, 0.6667, 0.0698], ["C", 0.0, 0.1667, 0.0698], ["Si", 0.1667, 0.5, 0.1119], ["Si", 0.3333, 0.8333, 0.1119], ["Si", 0.1667, 1.0, 0.1119], ["Si", 0.3333, 0.3333, 0.1119], ["Si", 0.5, 0.6667, 0.1119], ["Si", 0.5, 0.1667, 0.1119], ["Si", 0.6667, 0.5, 0.1119], ["Si", 0.8333, 0.8333, 0.1119], ["Si", 0.6667, 1.0, 0.1119], ["Si", 0.8333, 0.3333, 0.1119], ["Si", 0.0, 0.6667, 0.1119], ["Si", 0.0, 0.1667, 0.1119], ["C", 0.1667, 0.6667, 0.126], ["C", 0.3333, 0.0, 0.126], ["C", 0.1667, 0.1667, 0.126], ["C", 0.3333, 0.5, 0.126], ["C", 0.5, 0.8333, 0.126], ["C", 0.5, 0.3333, 0.126], ["C", 0.6667, 0.6667, 0.126], ["C", 0.8333, 0.0, 0.126], ["C", 0.6667, 0.1667, 0.126], ["C", 0.8333, 0.5, 0.126], ["C", 0.0, 0.8333, 0.126], ["C", 0.0, 0.3333, 0.126], ["Si", 0.1667, 0.6667, 0.1679], ["Si", 0.3333, 0.0, 0.1679], ["Si", 0.1667, 0.1667, 0.1679], ["Si", 0.3333, 0.5, 0.1679], ["Si", 0.5, 0.8333, 0.1679], ["Si", 0.5, 0.3333, 0.1679], ["Si", 0.6667, 0.6667, 0.1679], ["Si", 0.8333, 0.0, 0.1679], ["Si", 0.6667, 0.1667, 0.1679], ["Si", 0.8333, 0.5, 0.1679], ["Si", 0.0, 0.8333, 0.1679], ["Si", 0.0, 0.3333, 0.1679], ["C", 1.0, 0.5, 0.1818], ["C", 0.1667, 0.8333, 0.1818], ["C", 0.0, 0.0, 0.1818], ["C", 0.1667, 0.3333, 0.1818], ["C", 0.3333, 0.6667, 0.1818], ["C", 0.3333, 0.1667, 0.1818], ["C", 0.5, 0.5, 0.1818], ["C", 0.6667, 0.8333, 0.1818], ["C", 0.5, 1.0, 0.1818], ["C", 0.6667, 0.3333, 0.1818], ["C", 0.8333, 0.6667, 0.1818], ["C", 0.8333, 0.1667, 0.1818], ["Si", 1.0, 0.5, 0.2239], ["Si", 0.1667, 0.8333, 0.2239], ["Si", 0.0, 0.0, 0.2239], ["Si", 0.1667, 0.3333, 0.2239], ["Si", 0.3333, 0.6667, 0.2239], ["Si", 0.3333, 0.1667, 0.2239], ["Si", 0.5, 0.5, 0.2239], ["Si", 0.6667, 0.8333, 0.2239], ["Si", 0.5, 1.0, 0.2239], ["Si", 0.6667, 0.3333, 0.2239], ["Si", 0.8333, 0.6667, 0.2239], ["Si", 0.8333, 0.1667, 0.2239], ["C", 0.1667, 0.6667, 0.2379], ["C", 0.3333, 0.0, 0.2379], ["C", 0.1667, 0.1667, 0.2379], ["C", 0.3333, 0.5, 0.2379], ["C", 0.5, 0.8333, 0.2379], ["C", 0.5, 0.3333, 0.2379], ["C", 0.6667, 0.6667, 0.2379], ["C", 0.8333, 0.0, 0.2379], ["C", 0.6667, 0.1667, 0.2379], ["C", 0.8333, 0.5, 0.2379], ["C", 0.0, 0.8333, 0.2379], ["C", 0.0, 0.3333, 0.2379], ["H", 0.1667, 0.6667, 0.2617], ["H", 0.3333, 0.0, 0.2617], ["H", 0.1667, 0.1667, 0.2617], ["H", 0.3333, 0.5, 0.2617], ["H", 0.5, 0.8333, 0.2617], ["H", 0.5, 0.3333, 0.2617], ["H", 0.6667, 0.6667, 0.2617], ["H", 0.8333, 0.0, 0.2617], ["H", 0.6667, 0.1667, 0.2617], ["H", 0.8333, 0.5, 0.2617], ["H", 0.0, 0.8333, 0.2617], ["H", 0.0, 0.3333, 0.2617], ["O", 0.8332, 0.1715, 0.6443], ["O", 0.6228, 0.5269, 0.7008], ["O", 0.6434, 0.3675, 0.7508], ["Ga", 0.3468, 0.5402, 0.7689], ["O", 0.3842, 0.9525, 0.7546], ["O", 0.8181, 0.648, 0.9639], ["O", 0.2942, 0.3698, 0.6966], ["O", 0.9502, 0.8229, 0.9104], ["Ga", 0.7619, 0.1006, 0.8927], ["O", 0.8394, 0.7669, 0.7454], ["Ga", 0.8131, 0.3308, 0.9422], ["O", 0.2463, 0.4578, 0.876], ["Ga", 0.7683, 0.7639, 0.8892], ["O", 0.8337, 0.1887, 0.9619], ["Ga", 0.8329, 0.0125, 0.6709], ["O", 0.9747, 0.497, 0.962], ["Ga", 0.5223, 0.6998, 0.9411], ["O", 0.4398, 0.7677, 0.9126], ["O", 0.3685, 0.9917, 0.916], ["Ga", 0.7337, 0.219, 0.6733], ["O", 0.6695, 0.8647, 0.6463], ["O", 0.1532, 0.0192, 0.6929], ["O", 0.4861, 0.3264, 0.92], ["O", 0.311, 0.2021, 0.7572], ["O", 0.1688, 0.8666, 0.6461], ["O", 0.3486, 0.6836, 0.9639], ["Ga", 0.3163, 0.1459, 0.8344], ["O", 0.1863, 0.3766, 0.7551], ["O", 0.4431, 0.1342, 0.8071], ["O", 0.672, 0.9108, 0.7523], ["O", 0.4262, 0.1691, 0.8677], ["O", 0.1754, 0.044, 0.8051], ["Ga", 0.984, 0.5447, 0.6836], ["Ga", 0.4959, 0.1541, 0.9387], ["Ga", 0.7221, 0.6307, 0.8332], ["O", 0.9399, 0.2468, 0.8838], ["O", 0.494, 0.7069, 0.6945], ["O", 0.6748, 0.2009, 0.9131], ["Ga", 0.3289, 0.8286, 0.94], ["O", 0.779, 0.6004, 0.8705], ["Zr", 0.0791, 0.3373, 0.7176], ["O", 0.4297, 0.6738, 0.8463], ["O", 0.4805, 0.0005, 0.6463], ["O", 0.7966, 0.4815, 0.9184], ["Ga", 0.8304, 0.0943, 0.7658], ["Ga", 0.9973, 0.8381, 0.6692], ["O", 0.6996, 0.29, 0.8456], ["Ga", 0.4276, 0.0016, 0.8771], ["Zr", 0.1393, 0.2112, 0.7883], ["Ga", 0.5878, 0.8553, 0.8408], ["O", 0.1917, 0.3474, 0.6447], ["O", 0.2167, 0.2463, 0.8438], ["Ga", 0.5041, 0.8678, 0.6737], ["Ga", 0.5691, 0.393, 0.6704], ["O", 0.5074, 0.5535, 0.7501], ["O", 0.4956, 0.4901, 0.6464], ["Ga", 0.3675, 0.47, 0.8423], ["Zr", 0.9856, 0.6755, 0.9316], ["Ga", 0.3304, 0.0277, 0.6742], ["Zr", 0.6376, 0.3757, 0.875], ["O", 0.3405, 0.1614, 0.9638], ["Zr", 0.2909, 0.6707, 0.8805], ["Zr", 0.4767, 0.3496, 0.7324], ["Ga", 0.1118, 0.2598, 0.8769], ["Ga", 0.6269, 0.1635, 0.8133], ["O", 0.3038, 0.4379, 0.8036], ["O", 0.9679, 0.5559, 0.7545], ["O", 0.3178, 0.1661, 0.6459], ["O", 0.6203, 0.6379, 0.9152], ["O", 0.8555, 0.8731, 0.6949], ["O", 0.7366, 0.2063, 0.7805], ["O", 0.9444, 0.1468, 0.8002], ["O", 0.8054, 0.9566, 0.9048], ["O", 0.1559, 0.6791, 0.9133], ["Ga", 0.1733, 0.1925, 0.6706], ["O", 0.0085, 0.0054, 0.9634], ["O", 0.8532, 0.6826, 0.6466], ["O", 0.6635, 0.8358, 0.9643], ["O", 0.1981, 0.3361, 0.9619], ["O", 0.4712, 0.224, 0.694], ["O", 0.0027, 0.173, 0.6881], ["O", 0.7254, 0.7998, 0.8492], ["O", 0.3526, 0.6713, 0.6464], ["O", 0.6768, 0.0356, 0.6893], ["O", 0.5029, 0.5146, 0.9643], ["O", 0.9945, 0.005, 0.6448], ["Zr", 0.2101, 0.7586, 0.729], ["O", 0.6016, 0.9972, 0.8681], ["Ga", 0.3675, 0.5336, 0.671], ["Ga", 0.2919, 0.269, 0.9376], ["O", 0.6624, 0.3227, 0.646], ["O", 0.8896, 0.2509, 0.7382], ["O", 0.5709, 0.953, 0.8087], ["O", 0.0041, 0.5012, 0.6459], ["O", 0.1423, 0.5482, 0.7061], ["Ga", 0.3005, 0.0396, 0.7752], ["Ga", 0.0066, 0.9405, 0.7284], ["Ga", 0.8118, 0.3637, 0.7521], ["O", 0.0096, 0.089, 0.7492], ["O", 0.1456, 0.1651, 0.9094], ["O", 0.348, 0.8815, 0.6957], ["O", 0.1126, 0.863, 0.7525], ["O", 0.0334, 0.7247, 0.698], ["O", 0.5369, 0.4582, 0.844], ["Ga", 0.6437, 0.5026, 0.9396], ["O", 0.8248, 0.3778, 0.6969], ["O", 0.2966, 0.8339, 0.8594], ["Zr", 0.658, 0.7128, 0.7217], ["O", 0.1593, 0.815, 0.9627], ["Ga", 0.5057, 0.8911, 0.7692], ["Ga", 0.9756, 0.003, 0.9245], ["Ga", 0.9216, 0.6877, 0.7689], ["O", 0.6514, 0.3256, 0.9647], ["O", 0.4863, 0.9977, 0.9642], ["O", 0.8364, 0.6441, 0.8042], ["O", 0.3426, 0.7043, 0.7602]]}, "structure_after_r2scan": {"lattice_angstrom": [[9.228, 5.328, 0.0], [-9.228, 5.328, 0.0], [0.0, 0.0, 44.988]], "sites_fractional": [["Si", 0.0029, 0.5038, 0.6094], ["Si", 0.1677, 0.8395, 0.6096], ["Si", 0.9986, 0.0013, 0.608], ["Si", 0.1687, 0.3368, 0.609], ["Si", 0.3356, 0.6687, 0.6097], ["Si", 0.3297, 0.1673, 0.6089], ["Si", 0.5001, 0.501, 0.609], ["Si", 0.6672, 0.8388, 0.6099], ["Si", 0.4967, 0.0009, 0.6093], ["Si", 0.669, 0.3333, 0.609], ["Si", 0.8375, 0.6706, 0.6105], ["Si", 0.8354, 0.1692, 0.608], ["C", 0.1697, 0.6718, 0.5961], ["C", 0.3336, 0.0037, 0.595], ["C", 0.1657, 0.1686, 0.595], ["C", 0.3351, 0.5027, 0.5951], ["C", 0.4999, 0.836, 0.5955], ["C", 0.5009, 0.334, 0.5961], ["C", 0.6677, 0.6695, 0.5968], ["C", 0.8335, 0.0017, 0.5946], ["C", 0.6662, 0.1669, 0.5954], ["C", 0.8336, 0.5015, 0.5959], ["C", 0.0007, 0.8356, 0.5949], ["C", 0.002, 0.3365, 0.5951], ["Si", 0.1674, 0.6679, 0.5537], ["Si", 0.3331, 0.0004, 0.5532], ["Si", 0.1663, 0.1668, 0.5531], ["Si", 0.3336, 0.5007, 0.5532], ["Si", 0.4998, 0.8337, 0.5535], ["Si", 0.5002, 0.3333, 0.5534], ["Si", 0.6669, 0.6673, 0.5539], ["Si", 0.8332, 0.9999, 0.553], ["Si", 0.6664, 0.1665, 0.5532], ["Si", 0.8333, 0.5003, 0.5536], ["Si", 0.0, 0.8334, 0.5532], ["Si", 0.0006, 0.3339, 0.5533], ["C", 0.1667, 0.5, 0.5393], ["C", 0.3333, 0.8333, 0.5393], ["C", 0.1667, 1.0, 0.5393], ["C", 0.3333, 0.3333, 0.5393], ["C", 0.5, 0.6667, 0.5393], ["C", 0.5, 0.1667, 0.5393], ["C", 0.6667, 0.5, 0.5393], ["C", 0.8333, 0.8333, 0.5393], ["C", 0.6667, 1.0, 0.5393], ["C", 0.8333, 0.3333, 0.5393], ["C", 0.0, 0.6667, 0.5393], ["C", 0.0, 0.1667, 0.5393], ["Si", 0.1667, 0.5, 0.4972], ["Si", 0.3333, 0.8333, 0.4972], ["Si", 0.1667, 1.0, 0.4972], ["Si", 0.3333, 0.3333, 0.4972], ["Si", 0.5, 0.6667, 0.4972], ["Si", 0.5, 0.1667, 0.4972], ["Si", 0.6667, 0.5, 0.4972], ["Si", 0.8333, 0.8333, 0.4972], ["Si", 0.6667, 1.0, 0.4972], ["Si", 0.8333, 0.3333, 0.4972], ["Si", 0.0, 0.6667, 0.4972], ["Si", 0.0, 0.1667, 0.4972], ["C", 0.1667, 0.6667, 0.4832], ["C", 0.3333, 0.0, 0.4832], ["C", 0.1667, 0.1667, 0.4832], ["C", 0.3333, 0.5, 0.4832], ["C", 0.5, 0.8333, 0.4832], ["C", 0.5, 0.3333, 0.4832], ["C", 0.6667, 0.6667, 0.4832], ["C", 0.8333, 0.0, 0.4832], ["C", 0.6667, 0.1667, 0.4832], ["C", 0.8333, 0.5, 0.4832], ["C", 0.0, 0.8333, 0.4832], ["C", 0.0, 0.3333, 0.4832], ["Si", 0.1667, 0.6667, 0.4412], ["Si", 0.3333, 0.0, 0.4412], ["Si", 0.1667, 0.1667, 0.4412], ["Si", 0.3333, 0.5, 0.4412], ["Si", 0.5, 0.8333, 0.4412], ["Si", 0.5, 0.3333, 0.4412], ["Si", 0.6667, 0.6667, 0.4412], ["Si", 0.8333, 0.0, 0.4412], ["Si", 0.6667, 0.1667, 0.4412], ["Si", 0.8333, 0.5, 0.4412], ["Si", 0.0, 0.8333, 0.4412], ["Si", 0.0, 0.3333, 0.4412], ["C", 1.0, 0.5, 0.4274], ["C", 0.1667, 0.8333, 0.4274], ["C", 0.0, 0.0, 0.4274], ["C", 0.1667, 0.3333, 0.4274], ["C", 0.3333, 0.6667, 0.4274], ["C", 0.3333, 0.1667, 0.4274], ["C", 0.5, 0.5, 0.4274], ["C", 0.6667, 0.8333, 0.4274], ["C", 0.5, 1.0, 0.4274], ["C", 0.6667, 0.3333, 0.4274], ["C", 0.8333, 0.6667, 0.4274], ["C", 0.8333, 0.1667, 0.4274], ["Si", 1.0, 0.5, 0.3853], ["Si", 0.1667, 0.8333, 0.3853], ["Si", 0.0, 0.0, 0.3853], ["Si", 0.1667, 0.3333, 0.3853], ["Si", 0.3333, 0.6667, 0.3853], ["Si", 0.3333, 0.1667, 0.3853], ["Si", 0.5, 0.5, 0.3853], ["Si", 0.6667, 0.8333, 0.3853], ["Si", 0.5, 1.0, 0.3853], ["Si", 0.6667, 0.3333, 0.3853], ["Si", 0.8333, 0.6667, 0.3853], ["Si", 0.8333, 0.1667, 0.3853], ["C", 0.1667, 0.6667, 0.3713], ["C", 0.3333, 0.0, 0.3713], ["C", 0.1667, 0.1667, 0.3713], ["C", 0.3333, 0.5, 0.3713], ["C", 0.5, 0.8333, 0.3713], ["C", 0.5, 0.3333, 0.3713], ["C", 0.6667, 0.6667, 0.3713], ["C", 0.8333, 0.0, 0.3713], ["C", 0.6667, 0.1667, 0.3713], ["C", 0.8333, 0.5, 0.3713], ["C", 0.0, 0.8333, 0.3713], ["C", 0.0, 0.3333, 0.3713], ["H", 0.1667, 0.6667, 0.3475], ["H", 0.3333, 0.0, 0.3475], ["H", 0.1667, 0.1667, 0.3475], ["H", 0.3333, 0.5, 0.3475], ["H", 0.5, 0.8333, 0.3475], ["H", 0.5, 0.3333, 0.3475], ["H", 0.6667, 0.6667, 0.3475], ["H", 0.8333, 0.0, 0.3475], ["H", 0.6667, 0.1667, 0.3475], ["H", 0.8333, 0.5, 0.3475], ["H", 0.0, 0.8333, 0.3475], ["H", 0.0, 0.3333, 0.3475], ["Si", 0.9961, 0.4946, 0.9992], ["Si", 0.1631, 0.8273, 0.9998], ["Si", 0.9985, 0.9973, 0.9989], ["Si", 0.1721, 0.3305, 0.9977], ["Si", 0.3341, 0.6654, 0.0008], ["Si", 0.3308, 0.1602, 0.0008], ["Si", 0.499, 0.5001, 0.0012], ["Si", 0.666, 0.8323, 0.9998], ["Si", 0.4981, 0.9956, 0.0009], ["Si", 0.6621, 0.3282, 0.0021], ["Si", 0.8284, 0.6607, 0.0003], ["Si", 0.8338, 0.1666, 0.9981], ["C", 0.164, 0.6618, 0.0133], ["C", 0.3302, 0.9945, 0.0141], ["C", 0.1659, 0.1631, 0.0135], ["C", 0.3325, 0.4984, 0.0139], ["C", 0.4996, 0.8315, 0.0147], ["C", 0.4966, 0.3307, 0.0141], ["C", 0.666, 0.6653, 0.0144], ["C", 0.8332, 0.9999, 0.0128], ["C", 0.6656, 0.1634, 0.0139], ["C", 0.8307, 0.4954, 0.0143], ["C", 0.9973, 0.8292, 0.013], ["C", 0.003, 0.3315, 0.0122], ["Si", 0.1659, 0.6654, 0.0557], ["Si", 0.3322, 0.9987, 0.056], ["Si", 0.1663, 0.1661, 0.0556], ["Si", 0.3328, 0.4996, 0.0559], ["Si", 0.5001, 0.8332, 0.0562], ["Si", 0.4992, 0.333, 0.0562], ["Si", 0.6667, 0.6667, 0.0561], ["Si", 0.8334, 0.0004, 0.0553], ["Si", 0.6668, 0.1658, 0.056], ["Si", 0.833, 0.4992, 0.0561], ["Si", 0.9995, 0.8327, 0.0555], ["Si", 0.0011, 0.333, 0.055], ["C", 0.1667, 0.5, 0.0698], ["C", 0.3333, 0.8333, 0.0698], ["C", 0.1667, 1.0, 0.0698], ["C", 0.3333, 0.3333, 0.0698], ["C", 0.5, 0.6667, 0.0698], ["C", 0.5, 0.1667, 0.0698], ["C", 0.6667, 0.5, 0.0698], ["C", 0.8333, 0.8333, 0.0698], ["C", 0.6667, 1.0, 0.0698], ["C", 0.8333, 0.3333, 0.0698], ["C", 0.0, 0.6667, 0.0698], ["C", 0.0, 0.1667, 0.0698], ["Si", 0.1667, 0.5, 0.1119], ["Si", 0.3333, 0.8333, 0.1119], ["Si", 0.1667, 1.0, 0.1119], ["Si", 0.3333, 0.3333, 0.1119], ["Si", 0.5, 0.6667, 0.1119], ["Si", 0.5, 0.1667, 0.1119], ["Si", 0.6667, 0.5, 0.1119], ["Si", 0.8333, 0.8333, 0.1119], ["Si", 0.6667, 1.0, 0.1119], ["Si", 0.8333, 0.3333, 0.1119], ["Si", 0.0, 0.6667, 0.1119], ["Si", 0.0, 0.1667, 0.1119], ["C", 0.1667, 0.6667, 0.126], ["C", 0.3333, 0.0, 0.126], ["C", 0.1667, 0.1667, 0.126], ["C", 0.3333, 0.5, 0.126], ["C", 0.5, 0.8333, 0.126], ["C", 0.5, 0.3333, 0.126], ["C", 0.6667, 0.6667, 0.126], ["C", 0.8333, 0.0, 0.126], ["C", 0.6667, 0.1667, 0.126], ["C", 0.8333, 0.5, 0.126], ["C", 0.0, 0.8333, 0.126], ["C", 0.0, 0.3333, 0.126], ["Si", 0.1667, 0.6667, 0.1679], ["Si", 0.3333, 0.0, 0.1679], ["Si", 0.1667, 0.1667, 0.1679], ["Si", 0.3333, 0.5, 0.1679], ["Si", 0.5, 0.8333, 0.1679], ["Si", 0.5, 0.3333, 0.1679], ["Si", 0.6667, 0.6667, 0.1679], ["Si", 0.8333, 0.0, 0.1679], ["Si", 0.6667, 0.1667, 0.1679], ["Si", 0.8333, 0.5, 0.1679], ["Si", 0.0, 0.8333, 0.1679], ["Si", 0.0, 0.3333, 0.1679], ["C", 1.0, 0.5, 0.1818], ["C", 0.1667, 0.8333, 0.1818], ["C", 0.0, 0.0, 0.1818], ["C", 0.1667, 0.3333, 0.1818], ["C", 0.3333, 0.6667, 0.1818], ["C", 0.3333, 0.1667, 0.1818], ["C", 0.5, 0.5, 0.1818], ["C", 0.6667, 0.8333, 0.1818], ["C", 0.5, 1.0, 0.1818], ["C", 0.6667, 0.3333, 0.1818], ["C", 0.8333, 0.6667, 0.1818], ["C", 0.8333, 0.1667, 0.1818], ["Si", 1.0, 0.5, 0.2239], ["Si", 0.1667, 0.8333, 0.2239], ["Si", 0.0, 0.0, 0.2239], ["Si", 0.1667, 0.3333, 0.2239], ["Si", 0.3333, 0.6667, 0.2239], ["Si", 0.3333, 0.1667, 0.2239], ["Si", 0.5, 0.5, 0.2239], ["Si", 0.6667, 0.8333, 0.2239], ["Si", 0.5, 1.0, 0.2239], ["Si", 0.6667, 0.3333, 0.2239], ["Si", 0.8333, 0.6667, 0.2239], ["Si", 0.8333, 0.1667, 0.2239], ["C", 0.1667, 0.6667, 0.2379], ["C", 0.3333, 0.0, 0.2379], ["C", 0.1667, 0.1667, 0.2379], ["C", 0.3333, 0.5, 0.2379], ["C", 0.5, 0.8333, 0.2379], ["C", 0.5, 0.3333, 0.2379], ["C", 0.6667, 0.6667, 0.2379], ["C", 0.8333, 0.0, 0.2379], ["C", 0.6667, 0.1667, 0.2379], ["C", 0.8333, 0.5, 0.2379], ["C", 0.0, 0.8333, 0.2379], ["C", 0.0, 0.3333, 0.2379], ["H", 0.1667, 0.6667, 0.2617], ["H", 0.3333, 0.0, 0.2617], ["H", 0.1667, 0.1667, 0.2617], ["H", 0.3333, 0.5, 0.2617], ["H", 0.5, 0.8333, 0.2617], ["H", 0.5, 0.3333, 0.2617], ["H", 0.6667, 0.6667, 0.2617], ["H", 0.8333, 0.0, 0.2617], ["H", 0.6667, 0.1667, 0.2617], ["H", 0.8333, 0.5, 0.2617], ["H", 0.0, 0.8333, 0.2617], ["H", 0.0, 0.3333, 0.2617], ["O", 0.8331, 0.1645, 0.6442], ["O", 0.616, 0.5078, 0.7003], ["O", 0.635, 0.3407, 0.7496], ["Ga", 0.3322, 0.5164, 0.7671], ["O", 0.383, 0.9381, 0.7551], ["O", 0.8182, 0.6421, 0.9637], ["O", 0.2935, 0.3595, 0.6964], ["O", 0.9504, 0.8106, 0.9098], ["Ga", 0.7569, 0.0853, 0.893], ["O", 0.8334, 0.7402, 0.7439], ["Ga", 0.8109, 0.3214, 0.9424], ["O", 0.2405, 0.4397, 0.8762], ["Ga", 0.7682, 0.7477, 0.8889], ["O", 0.8326, 0.1816, 0.962], ["Ga", 0.8309, 0.0037, 0.6712], ["O", 0.9742, 0.4899, 0.9623], ["Ga", 0.5239, 0.6877, 0.9412], ["O", 0.4387, 0.7502, 0.9124], ["O", 0.3663, 0.9762, 0.9161], ["Ga", 0.7329, 0.2107, 0.6727], ["O", 0.6684, 0.8593, 0.6462], ["O", 0.151, 0.0092, 0.6928], ["O", 0.4842, 0.3137, 0.9197], ["O", 0.3038, 0.1823, 0.7566], ["O", 0.1693, 0.8636, 0.6459], ["O", 0.3479, 0.6758, 0.964], ["Ga", 0.311, 0.1289, 0.8347], ["O", 0.1675, 0.3562, 0.7535], ["O", 0.4378, 0.1166, 0.8076], ["O", 0.6647, 0.8875, 0.7533], ["O", 0.4207, 0.1497, 0.8679], ["O", 0.1712, 0.0285, 0.8052], ["Ga", 0.9943, 0.5449, 0.6822], ["Ga", 0.4915, 0.1414, 0.9387], ["Ga", 0.7138, 0.6096, 0.8332], ["O", 0.9344, 0.2295, 0.8831], ["O", 0.493, 0.6971, 0.6943], ["O", 0.6711, 0.1883, 0.9132], ["Ga", 0.328, 0.8155, 0.9403], ["O", 0.775, 0.5817, 0.8701], ["Zr", 0.0525, 0.3301, 0.7165], ["O", 0.422, 0.6516, 0.8462], ["O", 0.4803, 0.9964, 0.6462], ["O", 0.7976, 0.4704, 0.9184], ["Ga", 0.824, 0.068, 0.7666], ["Ga", 0.9967, 0.8331, 0.6689], ["O", 0.6941, 0.272, 0.8466], ["Ga", 0.4222, 0.9826, 0.8772], ["Zr", 0.1319, 0.1916, 0.7871], ["Ga", 0.5796, 0.8331, 0.8417], ["O", 0.1875, 0.3426, 0.6452], ["O", 0.2125, 0.2289, 0.8445], ["Ga", 0.504, 0.8584, 0.6727], ["Ga", 0.5499, 0.3757, 0.6691], ["O", 0.4969, 0.5325, 0.7492], ["O", 0.491, 0.4856, 0.6462], ["Ga", 0.3589, 0.4485, 0.8416], ["Zr", 0.9865, 0.6653, 0.9324], ["Ga", 0.3285, 0.0183, 0.6732], ["Zr", 0.6321, 0.3579, 0.8758], ["O", 0.3387, 0.1532, 0.9637], ["Zr", 0.2861, 0.6509, 0.8811], ["Zr", 0.47, 0.3309, 0.732], ["Ga", 0.107, 0.2431, 0.8772], ["Ga", 0.6165, 0.1371, 0.8158], ["O", 0.2979, 0.4168, 0.8024], ["O", 0.9562, 0.5254, 0.7567], ["O", 0.3194, 0.1652, 0.6461], ["O", 0.6227, 0.6254, 0.9154], ["O", 0.8513, 0.8616, 0.6949], ["O", 0.7271, 0.1802, 0.7834], ["O", 0.9403, 0.1291, 0.8007], ["O", 0.8032, 0.9422, 0.9043], ["O", 0.1554, 0.667, 0.9138], ["Ga", 0.1709, 0.1871, 0.6714], ["O", 0.0075, 0.9986, 0.9633], ["O", 0.8545, 0.6797, 0.6464], ["O", 0.6621, 0.8287, 0.964], ["O", 0.1983, 0.331, 0.9618], ["O", 0.4692, 0.2091, 0.6934], ["O", 0.9995, 0.1631, 0.6893], ["O", 0.7188, 0.7794, 0.8494], ["O", 0.3538, 0.6692, 0.6464], ["O", 0.6744, 0.0274, 0.6891], ["O", 0.5026, 0.5071, 0.9641], ["O", 0.9936, 0.0014, 0.645], ["Zr", 0.217, 0.7528, 0.7281], ["O", 0.5979, 0.9807, 0.8681], ["Ga", 0.3577, 0.5242, 0.6711], ["Ga", 0.288, 0.2587, 0.938], ["O", 0.6646, 0.3209, 0.6468], ["O", 0.873, 0.2237, 0.74], ["O", 0.559, 0.9279, 0.8096], ["O", 0.0116, 0.5041, 0.6447], ["O", 0.1533, 0.5499, 0.7051], ["Ga", 0.2957, 0.0224, 0.7756], ["Ga", 0.9996, 0.9177, 0.7283], ["Ga", 0.8004, 0.3366, 0.757], ["O", 0.9966, 0.0567, 0.7512], ["O", 0.1425, 0.1518, 0.9099], ["O", 0.3488, 0.8737, 0.6951], ["O", 0.108, 0.8419, 0.7528], ["O", 0.0324, 0.7175, 0.698], ["O", 0.5299, 0.4391, 0.8445], ["Ga", 0.6435, 0.4901, 0.9401], ["O", 0.8642, 0.3615, 0.6956], ["O", 0.296, 0.8145, 0.8594], ["Zr", 0.6506, 0.6924, 0.7213], ["O", 0.1587, 0.8083, 0.9627], ["Ga", 0.4993, 0.8703, 0.7699], ["Ga", 0.9717, 0.9879, 0.9246], ["Ga", 0.9163, 0.6653, 0.7684], ["O", 0.6508, 0.3204, 0.9646], ["O", 0.4861, 0.991, 0.9643], ["O", 0.8221, 0.6231, 0.803], ["O", 0.3369, 0.6865, 0.7594]]}, "definitions": "The barrier for holes is the channel's valence edge less the insulator's, and that for electrons is the insulator's conduction edge less the channel's. By our own rule, the glass's valence edge passes over one filled level for every 20 anions, which in oxides usually puts it 0.2 to 0.7 eV under the highest, and with nitrogen can put it further. Its conduction edge passes over up to as many empty levels that are spread over fewer than ten atoms.", "run_times": ["r²SCAN and HSE06 on the channel's crystal (8 atoms): 8 s on 16 vCPUs (Intel Xeon).", "melt, quench and vibrations of the glass with PET-MAD, 6 runs (117 atoms): 2,547 to 2,969 s each on 4 vCPUs (AMD EPYC).", "r²SCAN relaxation of the glass in the DFT code, 6 runs (117 atoms): 190 to 483 s each on 16 vCPUs (AMD EPYC, Intel Xeon).", "levels of the glass in the DFT code, once with HSE06 and twice with dielectric-dependent PBE0, 6 runs (117 atoms): 322 to 690 s each on 16 vCPUs (AMD EPYC, Intel Xeon).", "melt and quench of the insulator on the channel with PET-MAD, 10 runs (284 atoms): 538 to 1,814 s each on 16 vCPUs (AMD EPYC, Intel Xeon).", "r²SCAN relaxation of the stack in the DFT code, 10 runs (380 atoms): 202 to 632 s each on 16 vCPUs (Intel Xeon)."]}